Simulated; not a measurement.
{"formula": "AcNiPuO6", "space_group": "P312", "property": "band gap", "method": {"name": "HSE06, without phonons or spin–orbit coupling", "program": "dft", "known_error": "We have no test on such magnets, and in our tests on four magnetic dioxides of actinides HSE06 missed the measured gap by 0.3 eV on average."}, "notes": ["Whether the gap is direct is judged in the zone of the magnetic cell, which is twice as large as the crystal's primitive cell and folds its bands.", "Excitations within a partly filled d shell can absorb light far below this gap.", "Spin–orbit coupling, which is left out, splits a partly filled f shell, and may change this gap markedly.", "The remaining notes are on the crystal's structure and ground state.", "A partly filled 5f shell has several states in r²SCAN, and a calculation can end in one that is up to 0.1 eV per atom above the lowest, with another gap and another ranking of the magnetic orders.", "r²SCAN puts the filled 5f levels of plutonium too high and the empty ones too low, so the real gap may be much wider than r²SCAN's, as it was by 1.5 to 2 eV in our tests of three dioxides.", "r²SCAN+U can choose the wrong magnetic order, or give one to a crystal that really has none."], "caution": "The crystal's structure or ground state is in some doubt; see the notes after the results.", "values": {"band_gap_eV": 2.69, "gap_type": "direct", "least_direct_gap_eV": 2.69, "band_gap_with_spin_orbit_eV": null, "sizes_of_the_largest_moments_within_atomic_spheres_μB": {"Ni": 1.7, "Pu": 1.34, "O": 0.14}}, "structure": {"cell": {"a": 5.3, "c": 5.494}, "sites": [["Ni", "1a", 0, 0, 0], ["Ac", "1d", "1/3", "2/3", 0.5], ["Pu", "1e", "2/3", "1/3", 0], ["O", "6l", 0.3432, 0.0366, 0.2073]], "relaxed_in": "r²SCAN+U (U = 2.4 eV on Ni)", "starting_structure": "a calculated one from the Alexandria database"}, "ground_state": {"method": "r²SCAN+U", "program": "dft", "energy_above_hull_meV_per_atom": 10, "band_gap_eV": 1.59, "band_gap_with_spin_orbit_eV": 1.2, "magnetic_order": "antiferromagnetic", "kind_of_order_is_decided_in_this_method": false}, "notes_on_the_results": {"notes": ["HSE06 with spin–orbit coupling isn't set up here for magnets. The change that the coupling makes in r²SCAN+U would leave a gap of 2.30 eV, but what it does to this partly filled shell there needn't hold in HSE06.", "The remaining notes are on the crystal's structure and ground state.", "The ground state's moments on plutonium are the spins alone, without the orbital moments that spin–orbit coupling brings. The real moments on plutonium, and their order, may be quite different, or they may vanish.", "The magnetic order is undecided, since the lowest states are too close to rank with confidence.", "The gap depends on the order: in r²SCAN+U and on the same k-points, another state, with a net moment of 1.0 μB per formula unit, has a gap that is 0.10 eV narrower."]}, "run_times": {"this_property": ["HSE06 single point, 2 runs (18 atoms, 32 k-points, spin-polarised): 1.7 to 5.0 min each on 16 vCPUs.", "PBEsol+U single point, 2 runs (18 atoms, 12 k-points, spin-polarised): 17 to 19 s each on 4 vCPUs (Intel Xeon).", "PBEsol+U search for the lowest filling of the orbitals (18 atoms, 12 k-points, spin-polarised, light settings): 59 s on 4 vCPUs (Intel Xeon).", "Together these used 1.9 vCPU-hours."]}}